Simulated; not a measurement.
{"formula": "GaMo4Te4Se4", "space_group": "F-43m", "property": "infrared spectrum", "method": {"name": "r²SCAN, from the harmonic vibrations at Γ and the Born charges, with those charges from Berry phases, and with the electronic permittivity in PBEsol+U (U = 4.38 eV on Mo)", "program": "dft", "known_error": "In our tests of r²SCAN on 200 measured infrared and Raman lines of 41 crystals, half of the frequencies were within 1.6% and nine in ten within 7%, soft ones worst, but no intensity was compared with a measurement; none of those tests was on a magnet."}, "notes": ["Those differ slightly, which adds to the error of any difference between the runs, and can by itself fail a check.", "By symmetry, the optical modes are 3A1 + 3E, seen in Raman spectra alone; 6T2, seen in both Raman and infrared spectra; and 3T1, seen in neither.", "Only a few kinds of bond are examined in naming a mode's motion, so it may also stretch others.", "The magnetic order has less symmetry than the atoms, and the modes are averaged over its domains, so any splitting that it causes is left out.", "The lines are at their harmonic, transverse frequencies. Stability away from Γ wasn't calculated. Intensities are areas, averaged over directions and for a mole of the formula as it's written. A relative one has the largest as 100, and is null where symmetry forbids the line. Only the main shares of the kinetic energy are given.", "The values leave out spin–orbit coupling.", "The remaining notes are on the crystal's structure and ground state.", "r²SCAN can choose the wrong magnetic order, or give one to a crystal that really has none."], "caution": "Some of these results are doubtful; see the notes after them.", "structure": {"cell": {"a": 10.74}, "sites": [["Ga", "4a", 0, 0, 0], ["Mo", "16e", 0.405, 0.405, 0.405], ["Te", "16e", 0.1372, 0.1372, 0.1372], ["Se", "16e", 0.6304, 0.6304, 0.6304]], "relaxed_in": "r²SCAN", "starting_structure": "a calculated one from the Materials Project"}, "values": {"infrared_active_lines": 6, "strongest_line_cm-1": 240, "its_intensity_km_per_mol": 96.8, "total_intensity_km_per_mol": 226, "highest_polar_longitudinal_frequency_cm-1": 323, "lines": [{"frequency_cm-1": 86, "symmetry": "T1", "relative_intensity": null, "raman_active": false, "kinetic_energy": "Se 50%, Te 27%, Mo 24%"}, {"frequency_cm-1": 93, "symmetry": "T2", "relative_intensity": 1, "raman_active": true, "kinetic_energy": "Te 48%, Ga 28%"}, {"frequency_cm-1": 108, "symmetry": "T1", "relative_intensity": null, "raman_active": false, "kinetic_energy": "Te 73%, Se 22%"}, {"frequency_cm-1": 121, "symmetry": "T2", "relative_intensity": 20, "raman_active": true, "kinetic_energy": "Mo 37%, Se 37%, Te 26%"}, {"frequency_cm-1": 122, "symmetry": "E", "relative_intensity": null, "raman_active": true, "kinetic_energy": "Te 67%, Se 26%"}, {"frequency_cm-1": 135, "symmetry": "E", "relative_intensity": null, "raman_active": true, "kinetic_energy": "Se 47%, Te 33%, Mo 20%"}, {"frequency_cm-1": 155, "symmetry": "T2", "relative_intensity": 45, "raman_active": true, "kinetic_energy": "Te 50%, Se 30%, Mo 18%"}, {"frequency_cm-1": 194, "symmetry": "A1", "relative_intensity": null, "raman_active": true, "kinetic_energy": "Te 100%"}, {"frequency_cm-1": 218, "symmetry": "T2", "relative_intensity": 10, "raman_active": true, "kinetic_energy": "Mo 52%, Se 43%", "motion": "stretches Mo–Se"}, {"frequency_cm-1": 220, "symmetry": "A1", "relative_intensity": null, "raman_active": true, "kinetic_energy": "Mo 51%, Se 49%"}, {"frequency_cm-1": 240, "symmetry": "T2", "relative_intensity": 100, "raman_active": true, "kinetic_energy": "Ga 62%, Te 33%", "motion": "stretches Ga–Te"}, {"frequency_cm-1": 262, "symmetry": "E", "relative_intensity": null, "raman_active": true, "kinetic_energy": "Mo 72%, Se 27%", "motion": "stretches Mo–Se"}, {"frequency_cm-1": 264, "symmetry": "T1", "relative_intensity": null, "raman_active": false, "kinetic_energy": "Mo 72%, Se 28%", "motion": "stretches Mo–Se"}, {"frequency_cm-1": 288, "symmetry": "A1", "relative_intensity": null, "raman_active": true, "kinetic_energy": "Se 50%, Mo 49%", "motion": "stretches Mo–Se"}, {"frequency_cm-1": 322, "symmetry": "T2", "relative_intensity": 55, "raman_active": true, "kinetic_energy": "Se 51%, Mo 48%", "motion": "stretches Mo–Se"}]}, "ground_state": {"method": "r²SCAN", "program": "dft", "energy_above_hull_meV_per_atom": 0, "magnetic_order": "ferromagnetic", "kind_of_order_is_decided_in_this_method": false}, "notes_on_the_results": {"notes": ["HSE06 gave no electronic permittivity. The response to a field didn't converge with the k-points of our usual mesh, and no finer one was run. So PBEsol stood in for HSE06, with a U of 4.38 eV on Mo. In our tests PBEsol+U's value was 8 to 34% above HSE06's in seven magnets, and 81% in one with a narrow gap, so it doesn't compare well with another crystal's in HSE06.", "The Born charges, as means over directions and each element's atoms, are 1.54 for Ga, −0.40 for Mo, −0.36 for Te and 0.38 for Se. A line's dipole needn't follow from the mean Born charges, since their principal values run from −0.93 to 0.66 for Mo. A flat surface's strongest phonon polariton, at which the permittivity is −1, lies at 241 cm⁻¹.", "In this method a strain lowers the structure's energy, so it is mechanically unstable, and these values are for it undistorted.", "The remaining notes are on the crystal's structure and ground state.", "The magnetic order is undecided, since the lowest states are too close to rank with confidence.", "A distortion to a lower symmetry strains the crystal by up to 0.9% and shifts atoms by up to 0.05 Å, which is averaged out in the structure that is given.", "In r²SCAN, a gap as narrow as this crystal's is often half the real one, or less."]}, "run_times": {"this_property": ["r²SCAN finite-difference Γ-point phonons with their ground state (13 atoms, 5×5×5 k-mesh, spin-polarised): 11 min on 16 vCPUs (AMD EPYC).", "r²SCAN single point with Berry-phase polarisation, 28 runs (13 atoms, 5×5×5 k-mesh, spin-polarised): 68 s to 4.1 min each on 16 vCPUs, summing to 56 min.", "HSE06 single point (13 atoms, 3×3×3 k-mesh, spin-polarised): 73 s on 16 vCPUs (AMD EPYC).", "HSE06 DFPT permittivity and Born charges with their ground state (13 atoms, 3×3×3 k-mesh, spin-polarised): 36 min on 32 vCPUs (AMD EPYC).", "PBEsol+U single point (13 atoms, 3×3×3 k-mesh, spin-polarised): 35 s on 4 vCPUs (AMD EPYC).", "PBEsol+U search for the lowest filling of the orbitals, 2 runs (13 atoms, 2×2×2 k-mesh, spin-polarised, light settings): 10 s to 6.4 min each on 4 vCPUs (AMD EPYC).", "PBEsol+U single point, 10 runs (13 atoms, spin-polarised): from 10 s (16 k-points, light settings) to 46 s (5×5×5 k-mesh) on 4 vCPUs (AMD EPYC), summing to 2.7 min.", "PBEsol+U single point with band energies, 2 runs (13 atoms, 5×5×5 k-mesh, spin-polarised): 20 s (bands at 24 k-points) and 41 s (bands at 93 k-points) on 16 vCPUs (AMD EPYC).", "PBEsol+U DFPT permittivity and Born charges with their ground state (13 atoms, 5×5×5 k-mesh, 10×10×10 k-mesh for the field's response in a reduced basis, spin-polarised): 11 min on 32 vCPUs (Intel Xeon).", "Together these used 44 vCPU-hours."]}}